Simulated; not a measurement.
{"material": "amorphous SiO₂/largely crystalline HfO₂ with an oxide layer of 50% Ca and 50% Nb, at 3.6×10¹⁴ cations/cm²", "family": "thinner and thicker dipole layers between amorphous silica and largely crystalline hafnia", "design": {"dopant": "Ca", "codopant": "Nb", "share": 50, "cations": 4}, "added_cations_1e14_per_cm2": {"Ca": 1.81, "Nb": 1.81}, "method": "Learned potentials made this structure. NEP89 quenched the two films, and PET-MAD relaxed them, and then, with every mass set to 25 u, melted the middle of the stack at 5000 K, held it at 3200 K for 4.5 ps, cooled it to 1400 K in 9 ps and then to 100 K, and relaxed it. r²SCAN at 500 eV (PAW, Γ point, dipole correction) then relaxed it for up to 12 steps, towards 0.12 eV/Å. Atoms tagged 0 stayed where the potentials put them, and those tagged 2 moved as one body. The undoped stacks' and crystalline oxides' values were calculated beforehand in the DFT code, with the same PAW files. A threshold shift is the vacuum step of a blank, which is the same stack with a layer of HfO₂, less this stack's. The blank's layer has as many cations as this one. What HSE06 adds to the blank is taken from a blank with eight. No cell was tested for whether bonds still join the silica to the hafnia.", "check_against_measurements": "At this dose the method failed its check. With La, Al and Y, mean shifts from the blank were 0.165 V off, where predicting no shift gives 0.166, though the three came out in the measured order. From the stack with no layer, which wasn't the check's zero, they were 0.05 V off. The measured values were interpolated or scaled from other doses, and the other elements and quantities are unchecked at this one. No measured shift was compared for Ca. No measured shift was compared for Nb.", "limits": "There is no silicon channel, gate metal or fixed charge, and the layer was put at the interface by hand. The potentials have no explicit long-range electrostatics. PET-MAD's energies favour large dipoles more than r²SCAN's do, so it probably exaggerates differences between layers. The slab's free faces can set its gap. The melt's height is fixed by an assumed volume for each oxide, which the added thickness mostly repeats.", "note": "This is one small glass. Its step scatters from glass to glass by 0.6 to 1.2 V, depending on the layer, so only the mean of many is a prediction. A state's shares are as the DFT code divides it among the atoms, and another division would give other shares.", "zero_of_the_shifts": "The blank only adds HfO₂ to HfO₂, which should shift nothing, yet its vacuum step lies 0.21 ± 0.05 V from that of the stack with no layer, for an unknown cause. So the zero of these shifts is unsure by about that much, and those from the blank were mostly more negative than the measured ones.", "threshold_shift_of_all_cells_V": {"mean": -0.224, "standard_error": 0.067, "cells": 128, "mean_from_the_stack_with_no_layer": -0.011}, "r2SCAN": {"vacuum_step_hafnia_less_silica_eV": -0.77, "slab_gap_eV": 3.682, "highest_filled_state_shares": {"Si": 0.0, "O": 0.95, "Hf": 0.05, "Ca": 0.0, "Nb": 0.0}, "lowest_empty_state_shares": {"Si": 0.01, "O": 0.34, "Hf": 0.05, "Ca": 0.0, "Nb": 0.61}, "threshold_shift_V": -0.942, "largest_force_left_eV_per_angstrom": 0.269, "dopants": {"Ca": {"effective_coordination_number": 5.74, "oxygen_bond_angstrom": 2.417, "share_of_its_oxygens_on_Si": 0.15, "share_of_its_oxygens_on_Hf": 0.85}, "Nb": {"effective_coordination_number": 5.22, "oxygen_bond_angstrom": 1.958, "share_of_its_oxygens_on_Si": 0.1, "share_of_its_oxygens_on_Hf": 0.9}}, "Si_O_Si_bridges": 48, "oxygens_on_one_Si": 1, "O_O_bonds": 0}, "structure_from_the_learned_potentials": {"cell_angstrom": [10.5, 10.5, 28.0], "elements": "Si O Si O O O O Si Si Si O Si Si O O O O O Si O O O Si Si O O Si O O Si Si O Si O O O O O Si O O Si O O O O O Si Si O O O O Si Si O O O O O O Si Si O O O O Si O Si O O O Hf Hf O Hf Hf O Hf Hf O O O O O O O O O Hf Hf Hf O O O O O O O Hf Hf Hf Hf O O O O Hf O O O Hf O O Hf O O O O O Hf O O O O O Hf O O O O Hf O Hf Hf Hf Hf O O O O O Hf O O O Ca O O O O Nb Ca Nb", "tags": "11111001000011011001110101010110000100111000010100101100000111001011101122211121121121111122211112121112121211111212221211212212111211111211122111111111111", "positions_angstrom": [[6.365, 6.909, 9.596], [0.486, 0.803, 12.123], [1.842, 4.261, 10.5], [3.326, 1.304, 12.121], [7.058, 0.425, 9.492], [4.228, 0.771, 5.957], [3.615, 0.023, 8.312], [10.351, 6.423, 10.117], [8.544, 1.323, 6.073], [1.654, 8.799, 6.578], [7.317, 7.693, 6.055], [6.32, 3.353, 6.11], [8.009, 5.732, 11.714], [7.269, 3.06, 10.051], [10.498, 6.438, 8.499], [6.596, 6.147, 11.028], [10.425, 7.789, 11.034], [3.289, 8.769, 6.408], [4.272, 9.977, 6.927], [6.685, 8.443, 9.95], [8.639, 1.764, 12.111], [8.679, 6.857, 12.716], [1.027, 1.058, 5.789], [5.91, 3.022, 9.14], [3.034, 5.487, 7.974], [4.746, 2.138, 9.887], [7.544, 6.204, 6.697], [0.958, 5.531, 10.866], [8.376, 9.32, 7.938], [4.79, 1.435, 11.354], [7.46, 2.81, 11.664], [3.107, 3.1, 7.084], [0.102, 6.146, 6.919], [7.594, 2.522, 5.525], [7.888, 10.376, 5.658], [7.694, 10.039, 11.833], [9.104, 5.886, 6.39], [1.35, 9.315, 8.119], [1.776, 1.454, 11.459], [9.566, 0.103, 10.088], [8.959, 5.675, 10.402], [2.081, 4.222, 7.619], [1.308, 1.248, 7.394], [0.946, 4.78, 6.611], [2.177, 1.953, 5.011], [1.612, 3.067, 11.534], [8.712, 1.345, 7.718], [6.621, 9.874, 10.654], [7.343, 9.203, 6.658], [6.665, 4.953, 6.117], [5.652, 0.96, 14.289], [1.139, 9.95, 5.53], [5.178, 10.346, 11.239], [4.078, 5.464, 9.212], [8.544, 0.18, 8.842], [5.803, 9.532, 7.049], [6.145, 2.661, 7.588], [0.892, 7.412, 6.269], [7.179, 6.339, 8.276], [5.971, 2.275, 12.121], [1.44, 3.718, 9.02], [9.393, 0.275, 11.75], [2.012, 0.276, 8.506], [4.918, 3.121, 5.273], [3.354, 4.843, 10.523], [10.025, 1.533, 5.429], [1.868, 0.872, 9.964], [9.974, 7.892, 12.625], [5.346, 4.516, 8.989], [3.613, 2.255, 5.783], [4.75, 6.918, 9.344], [1.841, 4.172, 17.253], [1.996, 9.558, 21.14], [9.002, 7.887, 22.271], [0.263, 5.45, 20.662], [0.267, 6.17, 18.737], [9.011, 2.582, 20.092], [7.449, 5.537, 16.691], [9.012, 4.461, 21.168], [3.488, 5.218, 16.681], [5.645, 7.76, 18.388], [7.253, 6.642, 22.399], [7.311, 6.22, 18.68], [7.185, 0.995, 19.861], [5.5, 1.495, 21.845], [3.543, 8.814, 18.581], [8.972, 9.599, 17.432], [6.664, 7.776, 16.516], [5.472, 1.754, 17.931], [2.39, 9.545, 13.775], [3.743, 0.159, 21.678], [7.244, 0.159, 21.689], [5.5, 7.895, 22.264], [1.2, 9.369, 16.382], [3.755, 3.512, 19.608], [1.804, 6.714, 16.545], [3.732, 0.793, 15.959], [3.755, 9.081, 22.981], [0.379, 8.801, 18.812], [9.003, 1.491, 21.861], [0.16, 0.24, 17.84], [8.939, 2.602, 16.328], [3.851, 0.256, 17.943], [3.763, 5.454, 20.661], [3.526, 6.111, 18.665], [2.002, 1.495, 21.843], [9.182, 6.723, 16.692], [1.991, 6.988, 20.464], [5.599, 2.193, 15.895], [3.845, 0.994, 19.855], [8.992, 1.659, 18.182], [7.078, 3.596, 15.951], [2.0, 2.514, 20.008], [5.513, 4.467, 21.158], [8.972, 4.276, 17.538], [0.242, 0.157, 21.688], [5.493, 6.987, 20.458], [3.752, 6.64, 22.402], [0.531, 7.523, 13.835], [0.248, 9.077, 22.989], [3.876, 6.136, 14.873], [7.324, 0.126, 18.004], [7.242, 9.08, 22.989], [2.014, 1.296, 18.057], [2.012, 4.465, 21.159], [0.253, 6.636, 22.408], [7.243, 3.53, 19.659], [7.268, 5.451, 20.661], [0.275, 3.504, 19.667], [7.489, 1.022, 16.107], [10.453, 1.253, 16.112], [5.502, 9.56, 21.129], [4.219, 10.067, 14.383], [3.764, 8.555, 15.687], [0.162, 5.2, 16.832], [9.056, 7.783, 18.479], [5.506, 2.565, 20.061], [1.999, 7.89, 22.269], [7.299, 8.743, 19.051], [10.326, 3.83, 15.422], [0.231, 0.968, 19.857], [9.006, 6.984, 20.463], [8.996, 9.554, 21.143], [1.963, 7.583, 18.52], [5.377, 5.908, 17.016], [5.573, 9.727, 17.581], [7.838, 4.244, 12.352], [1.894, 2.379, 15.883], [4.078, 3.488, 15.874], [9.633, 9.476, 12.902], [5.702, 8.697, 13.96], [6.816, 5.947, 14.699], [1.85, 8.305, 15.092], [7.535, 10.109, 14.178], [5.495, 7.125, 15.076]]}, "structure_after_r2SCAN": {"cell_angstrom": [10.5, 10.5, 28.0], "elements": "Si O Si O O O O Si Si Si O Si Si O O O O O Si O O O Si Si O O Si O O Si Si O Si O O O O O Si O O Si O O O O O Si Si O O O O Si Si O O O O O O Si Si O O O O Si O Si O O O Hf Hf O Hf Hf O Hf Hf O O O O O O O O O Hf Hf Hf O O O O O O O Hf Hf Hf Hf O O O O Hf O O O Hf O O Hf O O O O O Hf O O O O O Hf O O O O Hf O Hf Hf Hf Hf O O O O O Hf O O O Ca O O O O Nb Ca Nb", "tags": "11111001000011011001110101010110000100111000010100101100000111001011101122211121121121111122211112121112121211111212221211212212111211111211122111111111111", "positions_angstrom": [[6.323, 6.911, 9.552], [0.426, 0.868, 12.178], [1.834, 4.284, 10.508], [3.258, 1.161, 12.081], [7.042, 0.414, 9.464], [4.228, 0.771, 5.957], [3.615, 0.023, 8.312], [10.268, 6.356, 10.085], [8.544, 1.323, 6.073], [1.654, 8.799, 6.578], [7.317, 7.693, 6.055], [6.32, 3.353, 6.11], [7.877, 5.708, 11.652], [7.221, 3.04, 10.031], [10.498, 6.438, 8.499], [6.477, 6.073, 10.939], [10.279, 7.768, 10.889], [3.289, 8.769, 6.408], [4.272, 9.977, 6.927], [6.689, 8.42, 9.933], [8.565, 1.757, 12.088], [8.413, 6.965, 12.576], [1.027, 1.058, 5.789], [5.862, 3.024, 9.133], [3.034, 5.487, 7.974], [4.686, 2.15, 9.889], [7.544, 6.204, 6.697], [0.868, 5.491, 10.883], [8.376, 9.32, 7.938], [4.767, 1.425, 11.347], [7.411, 2.812, 11.643], [3.107, 3.1, 7.084], [0.102, 6.146, 6.919], [7.594, 2.522, 5.525], [7.888, 10.376, 5.658], [7.632, 10.02, 11.809], [9.104, 5.886, 6.39], [1.35, 9.315, 8.119], [1.705, 1.446, 11.432], [9.54, 0.122, 10.109], [8.879, 5.612, 10.375], [2.081, 4.222, 7.619], [1.308, 1.248, 7.394], [0.946, 4.78, 6.611], [2.177, 1.953, 5.011], [1.682, 3.062, 11.533], [8.712, 1.345, 7.718], [6.589, 9.858, 10.609], [7.343, 9.203, 6.658], [6.665, 4.953, 6.117], [5.422, 0.525, 13.686], [1.139, 9.95, 5.53], [5.101, 10.328, 11.106], [4.06, 5.492, 9.212], [8.544, 0.18, 8.842], [5.803, 9.532, 7.049], [6.145, 2.661, 7.588], [0.892, 7.412, 6.269], [7.179, 6.339, 8.276], [5.893, 2.345, 12.1], [1.458, 3.721, 9.029], [9.312, 0.271, 11.772], [2.012, 0.276, 8.506], [4.918, 3.121, 5.273], [3.317, 4.936, 10.54], [10.025, 1.533, 5.429], [1.79, 0.857, 9.954], [9.818, 7.851, 12.453], [5.301, 4.517, 8.977], [3.613, 2.255, 5.783], [4.719, 6.954, 9.273], [1.393, 3.715, 16.394], [1.513, 8.998, 20.376], [8.519, 7.326, 21.506], [-0.22, 4.89, 19.898], [-0.234, 5.659, 17.978], [8.526, 2.049, 19.352], [6.964, 5.06, 15.944], [8.529, 3.9, 20.404], [2.996, 4.839, 15.965], [5.197, 7.35, 17.717], [6.77, 6.081, 21.634], [6.824, 5.717, 17.898], [6.74, 0.499, 19.122], [5.018, 0.934, 21.08], [3.206, 8.178, 17.905], [8.559, 9.072, 16.581], [6.29, 7.566, 15.69], [4.912, 1.335, 17.192], [2.137, 8.941, 13.095], [3.26, -0.401, 20.913], [6.762, -0.402, 20.925], [5.017, 7.335, 21.5], [1.357, 8.921, 16.052], [3.268, 2.945, 18.878], [1.302, 6.269, 15.924], [3.306, 0.492, 15.123], [3.272, 8.521, 22.216], [-0.138, 8.289, 18.105], [8.52, 0.93, 21.096], [-0.224, -0.277, 17.089], [8.504, 2.115, 15.614], [3.288, -0.354, 17.052], [3.28, 4.893, 19.896], [2.99, 5.496, 17.925], [1.519, 0.934, 21.078], [8.666, 6.219, 15.893], [1.508, 6.427, 19.7], [5.126, 1.791, 15.234], [3.342, 0.355, 19.044], [8.588, 1.144, 17.456], [6.65, 3.159, 15.245], [1.523, 1.948, 19.243], [5.03, 3.907, 20.393], [8.536, 3.792, 16.803], [-0.241, -0.404, 20.923], [5.01, 6.426, 19.694], [3.27, 6.079, 21.637], [0.268, 7.194, 13.578], [-0.235, 8.516, 22.225], [3.172, 6.188, 14.256], [6.951, -0.369, 17.309], [6.759, 8.519, 22.225], [1.55, 0.882, 17.298], [1.529, 3.904, 20.395], [-0.23, 6.075, 21.643], [6.756, 3.001, 18.876], [6.785, 4.891, 19.896], [-0.202, 2.957, 18.903], [7.042, 0.586, 15.499], [10.001, 0.72, 15.369], [5.019, 8.999, 20.364], [3.95, 9.783, 13.52], [3.71, 8.458, 15.089], [-0.312, 4.732, 16.057], [8.61, 7.249, 17.726], [5.01, 1.996, 19.275], [1.516, 7.33, 21.505], [6.922, 8.244, 18.329], [9.865, 3.336, 14.671], [-0.215, 0.404, 19.094], [8.523, 6.423, 19.698], [8.513, 8.994, 20.379], [1.486, 7.136, 17.815], [4.885, 5.722, 16.251], [5.143, 9.342, 17.056], [7.821, 4.232, 12.309], [1.398, 1.929, 15.04], [3.739, 3.241, 15.067], [9.606, 9.424, 12.81], [5.358, 8.284, 13.117], [6.26, 5.552, 13.986], [1.857, 7.794, 14.553], [7.342, 9.353, 14.035], [5.089, 6.889, 14.372]]}, "run_times": ["melt and quench of 2 cells with the learned potential PET-MAD, 64 runs (155 atoms): 2,238 to 5,243 s each on 4 vCPUs (AMD EPYC, Intel Xeon).", "r²SCAN relaxation, 128 runs (155 atoms): 98 to 640 s each on 16 vCPUs (AMD EPYC, Intel Xeon).", "HSE06 single point, 4 runs (155 atoms): 400 to 647 s each on 16 vCPUs (AMD EPYC)."]}